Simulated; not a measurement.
{"formula": "In2Ti2O7", "space_group": "C2/m", "property": "point defect", "of": {"defect": "Mg on In's site"}, "method": {"name": "r²SCAN supercell at one k-point, searched from several starting structures in PBEsol, relaxed in VASP, given its energies by single points in our DFT code, corrected for its size, and set against HSE06's band edges", "program": "VASP 6.6.1 for the supercells' structures, with our DFT code for their energies, our DFT code for the band edges and the permittivity, and pydefect 0.10.1 for the correction", "known_error": "Twenty-four acceptors' levels were 0.26 eV from measured ones on average, and mostly too deep, and localised holes were up to 0.8 eV too deep; formation energies were 0.5 eV off for Schottky and Frenkel pairs, nearly all in halides, and a like calculation of neutral oxygen vacancies was 0.8 eV off. All those tests but the oxygen vacancies' had VASP's energies for the supercells, and not our DFT code's. The cells weren't relaxed again in our DFT code, which would usually change the energies only slightly. A capture's relaxation and emission peak are more sensitive to that."}, "notes": ["Charges from +3 to −1 were calculated, in a supercell of 66 atoms whose images lie 10.4 Å apart. There, at one mean-value k-point, away from Γ, VASP relaxed 15 defect structures with PBEsol, and then, with r²SCAN, the best at each charge that the defect held. A relaxation stops, often at its first step in the second functional, once it is predicted to gain under 4 meV more in the first or 8 meV in the second, and that gain is counted. One that runs out of steps may have up to 50 meV left. The size correction (after Kumagai and Oba) uses a static permittivity of 10.6 to 18.1 by axis.", "Only the nearest neighbours are listed, so longer bonds may be left out. In such a compound of Ti, HSE06's gap may be too wide as well as too narrow, and the levels' depths err with it. The edges' error also passes into the formation energies of charged states, and of those with a shallow or localised carrier.", "The remaining notes are on the crystal's structure and ground state.", "In a wide-gap oxide of Ti, V, Nb, Ta, Mo or W, the gap in r²SCAN is typically 0 to 15% below the measured edge of absorption, by our tests."], "caution": "Some of these results are doubtful; see the notes after them.", "structure": {"cell": {"a": 6.493, "b": 9.064, "c": 5.208, "beta": 100.72}, "sites": [["In", "4g", 0, 0.3117, 0], ["Ti", "4i", 0.2501, 0, 0.3994], ["O", "2c", 0, 0, 0.5], ["O", "4i", 0.429, 0, 0.7271], ["O", "8j", 0.2322, 0.1699, 0.2062]], "relaxed_in": "r²SCAN", "starting_structure": "a calculated one, made by putting other elements into a structure from the Materials Project or the Crystallography Open Database and relaxing it with the learned potential PET-OMat"}, "values": {"host_band_gap_eV": 4.86, "stable_charges": null, "transition_levels": [{"charges": "+2/+1", "above_valence_band_eV": null, "below_conduction_band_eV": null}, {"charges": "+1/0", "above_valence_band_eV": null, "below_conduction_band_eV": null}, {"charges": "0/-1", "above_valence_band_eV": null, "below_conduction_band_eV": null}], "formation_energy_with_fermi_level_at_valence_band_top_eV": {"+2": null, "+1": null, "0": 2.23, "-1": 3.24}, "formation_energy_with_fermi_level_in_mid_gap_eV": 0.81, "growth_for_these_energies": {"favours_the_defect": "most", "chemical_potentials_from_elements_at_0_K_eV": {"Mg": -5.14, "In": -2.98}, "in_equilibrium_with": ["the phases into which the crystal would decompose, in its place", "O₂ gas at 1000 K and 1 bar", "solid In₂O₃ from the Materials Project", "solid TiO₂ from the Materials Project", "solid MgTi₂O₅ from the Materials Project"]}, "unpaired_electrons": {"+2": null, "+1": 0, "0": 1, "-1": 0}, "capture_of_a_carrier": {"charge_before": 0, "captures": "electron", "zero_phonon_line_eV": 3.85, "relaxation_energy_eV": 1.31, "mean_phonon_energy_meV": 60, "huang_rhys_factor": 22.0, "classical_barrier_to_nonradiative_capture_eV": 1.23, "emission_peak_if_radiative_eV": 2.54, "emission_width_at_300_K_eV": 0.73}}, "ground_state": {"method": "r²SCAN", "program": "our DFT code", "energy_above_hull_meV_per_atom": 33, "magnetic_order": "none"}, "notes_on_the_results": {"notes": ["Aligned by the mean electrostatic potential, HSE06's valence-band top lies 0.67 eV below r²SCAN's, and its conduction-band bottom 0.39 eV above r²SCAN's, whose gap is 3.80 eV with the supercell's settings. Unless it is said below, a deep level stays put while those edges move, so its depth changes by that edge's shift.", "The formation energies and levels are from single points in our DFT code with r²SCAN, at the same k-point, on the structures that VASP relaxed: the perfect cell's and the defect's at charges of +3, +2, +1, 0 and −1, and also as the trapped hole distorts it. The elements' energies are our DFT code's too, as the chemical potentials are. The structures, the spins, the orbitals that decide which states count and the relaxation that follows a capture are VASP's. So are r²SCAN's own gap and band edges above, and the energy by which the perfect crystal traps a carrier, which therefore compares only roughly with the energies here.", "At the level (0/−1) the hole is localised on a single O (one with 1 In, 1 Mg and 1 Ti neighbours). Its energy is taken from the orbital that it empties, in the distorted cell with that orbital filled, since r²SCAN would spread it out, and moves with the valence-band top from r²SCAN to HSE06.", "At a charge of −1, it has 6 O at 2.07 to 2.18 Å, where In had 6 O at 2.12 to 2.21 Å. At a charge of +2, with one unpaired electron and 92% of the atoms' spin on two O, it has 6 O at 1.94 to 2.16 Å, where In had 6 O at 2.12 to 2.21 Å, and lies 0.5 Å off the site, and one O atom has moved 1.3 Å off its site, and two O have formed a bond of 1.34 Å. At a charge of 0 the defect has the localised hole. 64% of its orbital is on one O, with 16% on another O nearby. The first O's bond to Ti, of 1.80 Å, lengthens by 0.08 Å, its bond to In, of 2.09 Å, lengthens by 0.02 Å, and its bond to Mg, of 2.18 Å, lengthens by 0.58 Å. The O moves 0.43 Å relative to those neighbours.", "At a charge of +1 it or the atoms near it can rearrange, but the best such structure that was found misses being stable by 0.27 eV where it comes nearest: it has 6 O at 1.96 to 2.19 Å, where In had 6 O at 2.12 to 2.21 Å, and lies 0.4 Å off the site, and 2 O atoms have moved 0.7 to 0.9 Å off their sites, and two O have formed a bond of 1.50 Å.", "These energies put the crystal 33 meV per atom above its competing phases of other formulas, so it is taken as level with them, which narrows the chemical potentials' range or fixes them.", "At a charge of 0 the defect can capture an electron from the conduction-band bottom, which frees 3.85 eV. The atoms then move, by 3.1 amu^½ Å in mass-weighted distance, and give 1.31 eV to phonons, so the emission peaks at 2.54 eV. Of that relaxation, 0.26 eV is the correction for the cell's size, mostly for the ions' polarisation beyond it. The motion and its forces are only those within the cell. By the forces that set off that motion, the phonons' mean energy is 60 meV, and so the Huang–Rhys factor is 22. That makes the band 0.66 eV wide at half its height in the cold, and 0.73 eV at 300 K. The two states' parabolas cross 1.2 eV up, which is the classical barrier to capture without light. Any error in HSE06's gap passes into these energies. Stiff modes rule the phonons' mean energy, so the Huang–Rhys factor is a lower bound. The electron is taken from its band's edge, though by this method it first traps itself in this crystal, by 0.29 eV, which would lower the zero-phonon line by as much. In our tests in GaN, this method's emission peaks were 0.15 to 0.9 eV too low.", "The closed shell at a charge of +1 came out unstable beside a stable open one, from whose structure it wasn't started. So a lower form or spin of it may have been missed, and its energy and levels aren't settled. By this method a hole also traps itself in the perfect crystal, by 0.47 eV, so no more than the rest of its depth binds it to the defect.", "These numbers aren't settled, and are only for information. With the Fermi level at the valence-band top, the formation energy came out at 1.68 eV at a charge of +1.", "O₂ is taken as no richer than at 1000 K and 1 bar, and all else is at 0 K. With the Fermi level less than 1.62 eV below the conduction-band bottom its energy is below zero, so it would form until it had pushed the Fermi level back.", "With two or more holes, this defect may have a lower structure than the search found, since two O atoms can then bond, and not every pair was tried. So the values that this is likeliest to change aren't given, and the others are for the structures that were found."]}, "run_times": {"this_property": ["Our DFT code, r²SCAN single point (11 atoms, 64 k-points): 7 s on 4 vCPUs (AMD EPYC).", "Our DFT code, HSE06 single point with band energies (11 atoms, 36 k-points, bands at 5 k-points): 35 s on 16 vCPUs (AMD EPYC).", "Our DFT code, r²SCAN single point with band energies (11 atoms, 144 k-points, bands at 4 k-points): 9 s on 4 vCPUs (AMD EPYC).", "Our DFT code, r²SCAN DFPT Γ-point phonons, permittivity and Born charges with their ground state (11 atoms, 64 k-points, further k-points of its own for the field's response): 20 s on 16 vCPUs (AMD EPYC).", "pydefect, finite-size charge corrections, 24 runs: 1 to 3 s each on 4 vCPUs (AMD EPYC), summing to 56 s.", "Our DFT code, r²SCAN single point, 7 runs (66 atoms, 1 k-point): from 14 s (charged cell) to 41 s on 4 vCPUs (Intel Xeon), summing to 2.9 min.", "Our DFT code, r²SCAN single point with band energies (11 atoms, 144 k-points, bands at 16 k-points): 15 s on 4 vCPUs (Intel Xeon).", "Its runs, timed or not, include those on the perfect crystal, and any on an element, but not those behind its hull of competing phases."]}}